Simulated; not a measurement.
{"formula": "Zn2AlO2N", "space_group": "Cmc2_1", "property": "surface energy and band edges", "of": {"face": "(3 1 0)", "termination": "ZnO, with ZnAlON at 1.77 Å beneath it as cut"}, "method": {"name": "r²SCAN on a slab, with HSE06 for the band edges that are marked so", "program": "dft", "known_error": "In our tests on ten faces, ionisation energies were on average 0.4 eV off in HSE06 and 0.8 in r²SCAN, and up to 1.1 and 1.7 too low (MgO), and seven faces' affinities 0.3 and 0.4 eV off on average, and up to 0.9 and 1.2; the surface energy is untested."}, "notes": ["The cut isn't flat, but goes round some atoms.", "The cut breaks 20.3 Zn–O (2.01 to 2.02 Å) bonds per nm², for the two new faces together.", "The slab is bare and stoichiometric. A learned potential (PET-OMat) chose its cut and starting positions, from which r²SCAN relaxed it, with its middle held. A reconstruction may have been missed.", "The remaining notes are on the crystal's structure and ground state.", "The gap of an oxide of Zn, Cd, In or tetravalent Sn in r²SCAN is often half the real one."], "values": {"surface_energy_J_per_m2": 1.62, "ionisation_energy_eV": 6.36, "electron_affinity_eV": 4.06, "ionisation_energy_hse06_eV": 6.92, "electron_affinity_hse06_eV": 3.61, "gap_at_face_eV": 2.3, "tensile_surface_stress_averaged_over_directions_N_per_m": -0.9, "outer_atoms_move_out_from_slab_middle_A": {"O": 0.08, "Zn": -0.23}}, "structure": {"cell": {"a": 9.463, "b": 5.531, "c": 5.169}, "sites": [["Zn", "8b", 0.1594, 0.1751, 0], ["Al", "4a", 0, 0.3406, 0.4963], ["O", "8b", 0.1551, 0.1761, 0.6045], ["N", "4a", 0, 0.3548, 0.1405]], "relaxed_in": "r²SCAN", "starting_structure": "a calculated one from the Alexandria database", "slab": {"atoms": 72, "thickness_A": 16.4, "surface_cell": {"a": 5.17, "b": 9.55, "gamma": 90.0}}}, "ground_state": {"method": "r²SCAN", "program": "dft", "energy_above_hull_meV_per_atom": 10, "magnetic_order": "none"}, "run_times": {"this_property": ["The learned potential PET-OMat, first guess at the structure, which DFT may not use (12 atoms): 18 s on 4 vCPUs (AMD EPYC).", "The learned potential PET-OMat, screening and relaxations of candidate slabs, 3 runs (at most 128 atoms): from 1.7 min (1 face) to 5.0 min (12 faces) on 16 vCPUs (AMD EPYC), summing to 8.6 min.", "r²SCAN relaxation in a fixed cell (36 atoms, 12 k-points, cell with vacuum, 3 steps): 14 s on 16 vCPUs (Intel Xeon).", "r²SCAN single point (36 atoms, 16 k-points, cell with vacuum): 9 s on 16 vCPUs (AMD EPYC).", "r²SCAN single point (12 atoms, 96 k-points): 10 s on 4 vCPUs (AMD EPYC).", "r²SCAN relaxation in a fixed cell, 5 runs (cell with vacuum): from 35 s (60 atoms, 12 k-points, 3 steps) to 48 s (72 atoms, 8 k-points, 4 steps) on 16 vCPUs (Intel Xeon), summing to 3.5 min.", "r²SCAN single point, 4 runs (cell with vacuum): from 15 s (60 atoms, 16 k-points) to 37 s (72 atoms, 12 k-points) on 16 vCPUs, summing to 1.8 min.", "r²SCAN single point, 6 runs: from 12 s (12 atoms, 108 k-points) to 62 s (48 atoms, 12 k-points, cell with vacuum) on 4 vCPUs (Intel Xeon), summing to 3.4 min.", "r²SCAN single point with band energies, 3 runs (cell with vacuum): from 90 s (72 atoms, 12 k-points, bands at 18 k-points) to 1.8 min (60 atoms, 16 k-points, bands at 28 k-points) on 16 vCPUs (Intel Xeon), summing to 4.8 min.", "r²SCAN single point with band energies, 2 runs (12 atoms, bands at 1 k-point): 10 s (64 k-points) and 12 s (105 k-points) on 4 vCPUs (Intel Xeon).", "HSE06 single point with band energies (12 atoms, 105 k-points, bands at 4 k-points): 28 s on 16 vCPUs (AMD EPYC).", "HSE06 single point, 3 runs (cell with vacuum): from 74 s (36 atoms, 9 k-points) to 2.7 min (48 atoms, 6 k-points) on 16 vCPUs (Intel Xeon), summing to 5.4 min.", "Together these used 6.9 vCPU-hours.", "These runs were for 3 cuts of its faces together."]}}